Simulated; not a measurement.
{"formula": "LaMgPd4Sn2", "space_group": "R-3m", "property": "Mössbauer parameters", "of": {"nucleus": "119Sn"}, "method": {"name": "r²SCAN", "program": "dft", "known_error": "In our tests its isomer shifts missed 27 measured ones by 0.12 mm/s on average, and its splittings were typically a quarter off, and too large for tin(II)."}, "notes": ["The parameters are for atoms at rest. Velocities are for the γ ray of 23.87 keV. The splitting has the sign of eQVzz, for the excited level's tabulated quadrupole moment Q of −132 mb (Stone, IAEA, INDC(NDS)-0833, 2021).", "The isomer shift is against CaSnO₃ or SnO₂, from the density at the nucleus by a straight line that is fitted to the measured shifts of 27 sites. How well it ranks similar crystals hasn't been tested.", "Spin–orbit coupling is left out, which can move the gradients at and beside Sn. In our tests it moved some heavy elements' by next to nothing, and Bi's in Bi₂Se₃ by over half."], "values": {"sites": {"Sn": {"isomer_shift_mm_per_s": 1.59, "quadrupole_splitting_mm_per_s": -0.31, "Vzz_1e21_V_per_m2": 3.72, "asymmetry": 0, "Vzz_axis": "along c (towards a neighbouring Pd)"}}}, "structure": {"cell": {"a": 4.523, "c": 26.617}, "sites": [["La", "3a", 0, 0, 0], ["Mg", "3b", 0, 0, 0.5], ["Pd", "6c", 0, 0, 0.135], ["Pd", "6c", 0, 0, 0.4013], ["Sn", "6c", 0, 0, 0.2405]], "relaxed_in": "r²SCAN", "starting_structure": "a calculated one from the Alexandria database"}, "ground_state": {"method": "r²SCAN", "program": "dft", "energy_above_hull_meV_per_atom": 41, "magnetic_order": "none"}, "notes_on_the_results": {"notes": ["By Löwdin's projections, Sn's valence shell holds 1.40 s and 3.05 p electrons, of which the p orbital along the axis of Vzz holds 1.02 electrons, and the two across it 1.01 each on average. These counts move charge from anions to cations, so they compare only between sites with like neighbours, and to about 0.03 electron. In our tests an imbalance of under 0.2 electron followed the gradient poorly. In a few test crystals an s electron was worth about +3.6 mm/s of shift, and a p electron −0.4."]}, "run_times": {"this_property": ["r²SCAN single point with electric field gradients, 2 runs (8 atoms): 10 s (1,372 k-points) and 17 s (2,916 k-points) on 16 vCPUs (AMD EPYC).", "r²SCAN single point (8 atoms, 722 k-points): 29 s on 4 vCPUs (AMD EPYC).", "Together these used 9.1 vCPU-minutes."]}}